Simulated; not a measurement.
{"formula": "Cs3InSe3", "space_group": "C2/m", "property": "orbital make-up of the electronic states", "method": {"name": "r²SCAN+rVV10, with Löwdin's projections of the states", "program": "our DFT code", "known_error": "In our tests on 61 crystals, our DFT code and VASP agreed within 0.05 eV on a centre and 1 point on a share nine times in ten, but another choice of orbitals often changes a share by 10 to 60% of itself, and typically moves a centre by 0.1 eV, or by 0.3 for an early metal's d and 0.7 for a metal's p."}, "notes": ["Our DFT code projects the states on free atoms' orbitals, made orthogonal by Löwdin's method, and our own script averages over energy, so counts and shares are approximate.", "A shell's centre is the mean energy of the middle 80% of its filled states, over all its element's atoms, and its marks are the means around their 10% and 90% points. Its count includes its share of the bonds, so a formally empty shell has one too.", "Energies are from the valence-band top, and states are counted down to −17 eV. A shell may have gaps between its marks, so its centre is a mean and needn't be a level. Weight in a distant band can pull a mark far out, and the centre too.", "The shares of the highest filled and the lowest empty state are means over any states that are degenerate with them. Those within 0.3 eV can differ, since a flatter band nearby can outweigh that state.", "The empty d shell of Cs isn't projected on, so the other atoms' shares take in part of that weight.", "These states are calculated without spin–orbit coupling, which would split Cs 5p, In 5p and Se 4p.", "The remaining notes are on the crystal's structure and ground state.", "The gap in r²SCAN+rVV10 is typically 20 to 30% too narrow, by our tests."], "caution": "Some of these results are doubtful; see the notes after them.", "structure": {"cell": {"a": 9.621, "b": 14.091, "c": 8.624, "beta": 103.2}, "sites": [["Cs", "4g", 0, 0.1714, 0], ["Cs", "4h", 0, 0.2542, 0.5], ["Cs", "4i", 0.3883, 0, 0.1482], ["In", "4i", 0.1686, 0, 0.6541], ["Se", "4i", 0.107, 0, 0.338], ["Se", "8j", 0.2057, 0.3508, 0.2173]], "relaxed_in": "r²SCAN+rVV10", "starting_structure": "a calculated one, made by putting other elements into a structure from the Materials Project or the Crystallography Open Database and relaxing it with the learned potential PET-OMat"}, "values": {"filled_shells": {"Cs 5p": {"electrons_per_atom": 6.0, "centre_eV": -7.93, "lower_mark_eV": -8.3, "upper_mark_eV": -7.7}, "In 5s": {"electrons_per_atom": 1.0, "centre_eV": -5.23, "lower_mark_eV": -11.8, "upper_mark_eV": -4.1}, "In 5p": {"electrons_per_atom": 1.7, "centre_eV": null, "lower_mark_eV": null, "upper_mark_eV": -1.2}, "Se 4p": {"electrons_per_atom": 5.0, "centre_eV": -0.81, "lower_mark_eV": -3.0, "upper_mark_eV": -0.1}}, "shares_within_0.3_eV_of_the_valence_band_top_percent": {"Se 4p": 95, "the rest": 5}, "shares_within_0.3_eV_of_the_conduction_band_bottom_percent": {"Se 4p": 18, "In 5s": 12, "the rest": 69}, "shares_of_the_highest_filled_state_percent": {"Se 4p": 96, "the rest": 4}, "shares_of_the_lowest_empty_state_percent": {"Se 4p": 14, "In 5s": 11, "the rest": 75}}, "ground_state": {"method": "r²SCAN+rVV10", "program": "our DFT code", "energy_above_hull_meV_per_atom": 0, "magnetic_order": "none"}, "notes_on_the_results": {"notes": ["Part of In 5p lies far down, among the s bands, which pull its lower mark down to −11.3 eV, and can pull its centre too, which comes out at −4.41 eV, so neither is given as a value.", "The highest energy at which Cs 5p holds most of the states is −7.60 eV, and the next band begins 3.05 eV above that.", "The rest of the states lies in shells that aren't named, such as most elements' outer s, or in no orbital, as between the atoms. At the conduction-band bottom it is so large that the named shells are a poor description. Most metals' empty p shells aren't projected on, so their neighbours' counts and shares take in part of that weight."]}, "run_times": {"this_property": ["Our DFT code, r²SCAN+rVV10 single point with density of states (14 atoms, 48 k-points, 7×7×7 k-mesh for the density of states): 72 s on 16 vCPUs (Intel Xeon)."]}}